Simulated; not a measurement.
{"formula": "SrAu2P4", "space_group": "Fddd", "property": "band gap", "method": {"name": "HSE06, without phonons or spin–orbit coupling, but for the values that name the coupling", "program": "dft"}, "notes": ["HSE06's band edges were sought on its k-mesh, at points where the ground state's bands lie at or near their edges, and where its own levels pointed to a narrower gap. So a place that symmetry doesn't fix is usually taken from those bands, and is only rough.", "The change that spin–orbit coupling makes to the gap is from HSE06 made self-consistent with it.", "In our tests on 16 gaps under 4 eV, HSE06 with the coupling was 0.2 eV narrower than measured on average, and it can be 1 eV narrower in an ionic crystal.", "Coordinates of k are in the reciprocal axes of the conventional cell."], "structure": {"origin_choice": 2, "cell": {"a": 6.182, "b": 9.184, "c": 21.999}, "sites": [["Sr", "8a", 0.125, 0.125, 0.125], ["Au", "16g", 0.125, 0.125, 0.2949], ["P", "32h", 0.0551, 0.014, 0.5476]], "relaxed_in": "r²SCAN", "starting_structure": "a calculated one, made by putting other elements into a structure from the Materials Project or the Crystallography Open Database and relaxing it with the learned potential PET-OMat"}, "values": {"band_gap_eV": 0.38, "gap_type": "indirect", "valence_top_at": "zone-boundary point k = (0.5, 0.5, 0.5)", "conduction_bottom_at": "near k = (0.71, 0, 0)", "least_direct_gap_eV": 0.91, "least_direct_gap_at": "near k = (0.68, 0.13, 0)", "band_gap_with_spin_orbit_eV": 0.45, "least_direct_gap_with_spin_orbit_eV": 0.96}, "ground_state": {"method": "r²SCAN", "program": "dft", "energy_above_hull_meV_per_atom": 22, "band_gap_eV": 0.16, "band_gap_with_spin_orbit_eV": 0.21, "magnetic_order": "none"}, "notes_on_the_results": {"on_the_method": {"known_error": "In our tests on 27 semiconductors to which it gave under 1 eV, HSE06 missed the measured gap by 0.2 eV on average."}}, "run_times": {"this_property": ["HSE06 single point with band energies, 4 runs (14 atoms): from 21 s (15 k-points, bands at 3 k-points) to 61 s (75 k-points, bands at 16 k-points) on 16 vCPUs (AMD EPYC), summing to 2.9 min.", "HSE06+SOC single point with band energies (14 atoms, 15 k-points, bands at 3 k-points): 1.9 min on 16 vCPUs (AMD EPYC).", "Together these used 78 vCPU-minutes."]}}